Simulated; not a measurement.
{"formula": "Y3CuAl3", "space_group": "C2/m", "property": "magnetic ground state among collinear orders", "method": {"name": "r²SCAN", "program": "dft", "known_error": "On metals with no moment on V to Ni or in an f shell in our tests, it told rightly whether a magnet has a net moment or is an antiferromagnet in 4 of 7, gave moments to 7 of 18 that have no magnetic order, and made weak magnets' moments several times too large. Its competing phases and elements may have used any of our builds. Put on one zero, their energies agreed within 0.13 meV per atom in nine of ten, but about one magnetic run in fifty ended in another state."}, "notes": ["The moments are spins alone, and a site's is that within a sphere whose radius is about 0.4 of its atom's shortest bond.", "A label such as Y2 counts that element's sites, in the structure's order.", "The polarisation is averaged over about 0.1 eV."], "caution": "Some of these results are doubtful; see the notes after them.", "values": {"magnetic_order": "ferromagnetic", "kind_of_order_is_decided_in_this_method": true, "net_moment_μB_per_formula_unit": 0.6, "magnetisation_T": 0.043, "site_moments_μB": {"Y2": 0.12, "Y3": 0.09}, "spin_polarisation_at_fermi_level_percent": 13, "list_of_orders": [{"order": "parallel spins", "energy_meV_per_magnetic_atom": 0}, {"order": "no moments", "energy_meV_per_magnetic_atom": 13.1}]}, "structure": {"cell": {"a": 10.815, "b": 4.388, "c": 14.365, "beta": 110.54}, "sites": [["Y", "4i", 0.0304, 0, 0.3826], ["Y", "4i", 0.1015, 0, 0.9204], ["Y", "4i", 0.2483, 0, 0.2287], ["Cu", "4i", 0.2511, 0, 0.6016], ["Al", "4i", 0.3558, 0, 0.4597], ["Al", "4i", 0.3906, 0, 0.923], ["Al", "4i", 0.453, 0, 0.7602]], "relaxed_in": "r²SCAN", "starting_structure": "a calculated one from the Alexandria database"}, "ground_state": {"method": "r²SCAN", "program": "dft", "energy_above_hull_meV_per_atom": 30}, "notes_on_the_results": {"notes": ["By their coarse meshes of k-points, the list's energies can be several meV off.", "DFT often gives a metal weak moments that the real one lacks, so this one's may not be real.", "This is the lowest state found from seven collinear starts. The list's distances and energies, per magnetic atom, are from rougher runs with fewer k-points, on the structure relaxed from parallel spins. With the two compared states relaxed and with the full k-points, the best other state lies 10.2 meV per magnetic atom higher. The atoms that count as magnetic here are 2/3 of the Y."]}}